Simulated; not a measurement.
{"formula": "Nb2FeSi2", "space_group": "Immm", "property": "band gap", "method": {"name": "HSE06, without phonons or spin–orbit coupling", "program": "dft", "known_error": "In our tests HSE06 closed several narrow gaps, of up to 0.3 eV, and an optical one of 0.75 eV. A zero can also be false where the real crystal has a lower symmetry."}, "notes": ["The remaining notes are on the crystal's structure and ground state.", "r²SCAN puts the magnetic metals Cr, Fe and Co too low in energy beside many of their compounds, so one that has been made can seem unstable, most of all where that element is among its competing phases.", "r²SCAN can give a metal moments that are too large, or that the real one lacks, and can choose the wrong order."], "caution": "The crystal's structure or ground state is in some doubt; see the notes after the results.", "values": {"band_gap_eV": 0.0}, "structure": {"cell": {"a": 3.676, "b": 5.051, "c": 7.718}, "sites": [["Nb", "4i", 0, 0, 0.2982], ["Fe", "2b", 0, 0.5, 0.5], ["Si", "4g", 0, 0.2643, 0]], "relaxed_in": "r²SCAN", "starting_structure": "a guess, made by putting other elements into another crystal's structure, and relaxing or resizing it with learned potentials"}, "ground_state": {"method": "r²SCAN", "program": "dft", "energy_above_hull_meV_per_atom": 15, "band_gap_eV": 0.0, "magnetic_order": "ferromagnetic", "kind_of_order_is_decided_in_this_method": false}, "notes_on_the_results": {"notes": ["Neither spin has a gap at the Fermi level in HSE06.", "The remaining notes are on the crystal's structure and ground state.", "The magnetic order is undecided, since the lowest states are too close to rank with confidence."]}, "run_times": {"this_property": ["HSE06 single point with band energies (5 atoms, 288 k-points, bands at 14 k-points, spin-polarised): 6.1 min on 16 vCPUs (AMD EPYC).", "HSE06 single point (5 atoms, 288 k-points, spin-polarised): 2.1 min on 16 vCPUs (AMD EPYC).", "Together these used 2.2 vCPU-hours."]}}